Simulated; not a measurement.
{"step": "Al(CH3CH(CH2)CH3)I2* → Al(CH3CH(CH2)CH3)I* + I*", "abbreviations": {"CH3CH(CH2)CH3": "isobutyl, C4H9"}, "face": "Al₃Ta(110)", "about": "Part of a network of reactions for the thermal atomic layer deposition of Al3Ta on itself. The slab was cut from the crystal at rev-vdW-DF2's lattice (a = 3.846, c = 8.550 Å), and is 8.1 Å thick, with its lowest 57% of atoms held and Al outermost. In rev-vdW-DF2 it had the lowest surface energy of 23 endings of 9 low-index faces that aren't polar, each in its smallest cell, at chemical potentials midway between those of the film's equilibria with its two neighbouring solids. In rev-vdW-DF2's tests of this slab with Cl, CO and an adatom, a finer k-mesh than the energies' moved an energy of adsorption by up to 0.01 eV (0.7%), a wider cell (where the site was the same) by 0.01 eV (0.6%), and more held layers by 0.04 eV (2.3%), where the percentages are of those energies' mean size.", "method": "Plane-wave PAW DFT in our DFT code. rev-vdW-DF2 made the structures and vibrations, from starts that learned potentials proposed, and r²SCAN+rVV10, optB88-vdW and RPBE are single points on those structures. optB88-vdW is close kin to rev-vdW-DF2, so their agreement shows little, and RPBE has no dispersion, so it binds large fragments too weakly. A star marks what is adsorbed. Each fragment is alone in its cell on a clean face, where a film that grows is crowded and rough. Energies are electronic, with no zero-point energy unless they say so. The slab is Al66Ta18, with its lowest 48 atoms held, in a cell of 1.40 nm² by 27.5 Å, with a dipole correction. Its k-mesh is 2×2 shifted for structures and 3×3 for energies, which are extrapolated from a Gaussian smearing of 0.2 eV. Each energy had a search for lower electronic states. rev-vdW-DF2's also tested for a magnet, and the other methods have spin only where it found one. Wavenumbers are with the slab held still, so by the reduced mass the stretch of a bond to one of its atoms is too low, by up to about half where that atom is much the lighter. Reactants and products are each at their lowest found, and apart, from runs that aren't among those timed here. Free molecules and solids were relaxed in rev-vdW-DF2 too, in cells and meshes of their own, and each method has one cutoff for them and the slab. Atoms count as bonded within 1.22 times the sum of their covalent radii plus 0.1 Å, and hollows of different stacking aren't told apart.", "search": "The learned potential PET-MAD began 18 scans and 40 guesses with the bonds half made, and refined the lowest, which it also tried at 24 other places. Another learned potential climbed from 32 copies of the lowest tops. DFT tried 4 of the lowest paths, and a lower one may exist. Moves between sites and conformers are taken to be faster than the step. One calculator jumped between all these structures, which is the likely cause of any warning on its trajectory's energy.", "known_errors": ["Against 15 barriers of small molecules on Ru, Rh, Ir and NiAl, derived from measurements (three are those of functionals that match molecular beams, one of them RPBE), the mean absolute error was 0.41 eV (46% of the mean size) in rev-vdW-DF2, 0.50 (55%) in r²SCAN+rVV10, 0.35 (39%) in optB88-vdW and 0.16 (18%) in RPBE. On average rev-vdW-DF2 put the 7 from the gas 0.56 eV (77%) too low, the 5 splittings on the surface 0.29 eV (31%) too low and the 3 recombinations 0.28 eV (22%) too high. In rev-vdW-DF2, 29 differences between them of over 0.2 eV (0.87 on average) were 58% off, and 86% had the right sign. So rev-vdW-DF2 missed our pass mark (0.2 eV and 25%, with differences under 50% off and 85% right in sign). RPBE met it. Trends between faces are barely tested. No measured case had a halogen, a precursor or a large ligand, or was on Mo or a silicide.", "In all 26 whole reactions that were checked against tabulated enthalpies (of metal halides, carbonyls and RuO₄), all four methods put the way from the gaseous precursor to the film too far uphill, by a mean 1.6 to 1.9 eV a molecule (47% to 57% of the mean size). Their spread doesn't show this error, and how it's shared among the steps is unknown.", "A random 162 steps were searched again on PET-MAD alone, about three times as hard and from another seed. In rev-vdW-DF2 its top was over 0.1 eV lower (about 14% of a typical barrier) in 24, and that much higher in 11. Only 10 of the lower ones were converged saddles that lead to the products, and those were at most 0.5 eV lower.", "As a test of the program alone, VASP made r²SCAN+rVV10 single points on the same structures for 1099 steps of smaller fragments without spin. Its barriers differed from our DFT code's by a mean 0.004 eV (0.6% of their mean size), and by at most 0.03."], "outcome": "The top is a saddle that was converged on DFT's forces, with a negative curvature along its mode. DFT relaxations from its two sides gave the structures before and after it. Those could stop at 0.05 eV/Å, so either may be a shelf and no true minimum.", "top_above_the_reactants_eV": {"rev-vdW-DF2": 0.29, "r²SCAN+rVV10": 0.33, "optB88-vdW": 0.27, "RPBE": 0.14, "range": "0.19 eV, 74% of their mean size (0.06 eV without RPBE)"}, "top_above_the_free_molecule_eV": {"rev-vdW-DF2": -2.04, "r²SCAN+rVV10": -2.09, "optB88-vdW": -2.07, "RPBE": -0.83, "range": "1.26 eV, 72% of their mean size (0.05 eV without RPBE)", "signs": "agree"}, "reaction_energy_eV": {"rev-vdW-DF2": 0.25, "r²SCAN+rVV10": 0.28, "optB88-vdW": 0.27, "RPBE": 0.02, "range": "0.26 eV, 127% of their mean size (0.03 eV without RPBE)", "signs": "too near zero to tell"}, "rates": {"about": "By transition-state theory, at kT/h over the highest in free energy of the top and the two sides, with no tunnelling, diffusion or count of equivalent paths. Where two fragments meet, a constant is per site, and is to be multiplied by both coverages. The adsorbate's atoms vibrate harmonically on a rigid slab, with imaginary modes and those under 50 cm⁻¹ raised to that, which understates the entropy of what is loosely bound.", "°C": [200, 300, 400], "forward": {"rev-vdW-DF2_zero_point_change_to_the_top_eV": -0.01, "rev-vdW-DF2_prefactor_over_the_top_at_300_°C_per_s": "4.7e+12", "log10_rate_constant_per_s": {"rev-vdW-DF2": [9.6, 10.2, 10.6], "r²SCAN+rVV10": [9.3, 9.9, 10.3], "optB88-vdW": [9.9, 10.4, 10.7], "RPBE": [11.3, 11.6, 11.7], "range": [2.0, 1.7, 1.4], "range_without_RPBE": [0.6, 0.5, 0.4]}}, "backward": {"rev-vdW-DF2_zero_point_change_to_the_top_eV": 0.0, "rev-vdW-DF2_prefactor_over_the_top_at_300_°C_per_s": "1.3e+12", "log10_rate_constant_per_s": {"rev-vdW-DF2": [11.7, 11.8, 11.8], "r²SCAN+rVV10": [11.6, 11.7, 11.8], "optB88-vdW": [12.1, 12.1, 12.1], "RPBE": [10.9, 11.1, 11.2], "range": [1.2, 1.0, 0.9], "range_without_RPBE": [0.5, 0.4, 0.3]}}, "from_the_gas": {"about": "Of an ideal gas that is trapped at every collision, and then either leaves or takes this step, on 15 sites a nm².", "collisions_per_site_and_s_at_10_Pa": [4400.0, 4000.0, 3700.0], "log10_chance_per_collision": {"rev-vdW-DF2": [0.0, 0.0, 0.0], "r²SCAN+rVV10": [0.0, 0.0, 0.0], "optB88-vdW": [0.0, 0.0, 0.0], "RPBE": [0.0, 0.0, -0.2], "range": [0.0, 0.0, 0.2], "range_without_RPBE": [0.0, 0.0, 0.0]}}}, "in_rev-vdW-DF2": {"apart": {"Al(CH3CH(CH2)CH3)I2*": "Al to 4 Al and 1 Ta; I to 1 Al (×2)", "Al(CH3CH(CH2)CH3)I*": "Al to 4 Al and 1 Ta; I to 1 Al", "I*": "I to 2 Al"}, "along_the_path": {"before": {"eV_against_the_top_on_the_structures_mesh": -0.17, "parting_Al1–I15_Å": 2.94, "bonded": "Al to 4 Al and 1 Ta; I to 2 Al; I to 1 Al"}, "top": {"eV_against_the_top_on_the_structures_mesh": 0.0, "parting_Al1–I15_Å": 4.45, "bonded": "Al to 4 Al and 1 Ta; I to 1 Al (×2)"}, "after": {"eV_against_the_top_on_the_structures_mesh": -0.11, "parting_Al1–I15_Å": 5.69, "bonded": "Al to 3 Al and 1 Ta; I to 2 Al; I to 1 Al"}}, "at_the_top": {"bonds_to_the_slab_Å": {"Al1–Ta(s)": [2.7], "Al1–Al(s)": [2.92, 2.97, 3.04, 3.12], "I15–Al(s)": [2.62], "I16–Al(s)": [2.79]}, "own_bonds_Å": {"Al1–C2": 1.99, "C2–C5": 1.54, "C5–C7": 1.53, "C5–C11": 1.53, "Al1–I16": 2.75}, "bader_charge_e": -0.96, "bader_charges_e": {"Al1": 1.21, "C2": -0.69, "C5": 0.07, "C7": 0.02, "C11": 0.03, "I15": -0.71, "I16": -0.72}, "work_function_eV": {"clean": 4.01, "with_it": 4.36}, "d_band_centre_of_the_bonded_atoms_when_clean_eV": 0.47, "largest_move_of_a_slab_atom_Å": 0.19, "wavenumbers_cm-1": "13i 19 26 28 43 51 63 81 86 115 134 146 206 235 248 265 340 371 417 615 653 797 886 927 940 981 1044 1139 1153 1176 1271 1300 1347 1364 1381 1418 1433 1444 1445 2710 2890 2903 2926 2950 2961 2992 2998 3001", "structure_Å": "Al1 0.00 0.00 1.49; C2 1.00 -0.90 2.97; H3 0.84 -0.34 3.90; H4 2.07 -0.80 2.73; C5 0.64 -2.38 3.19; H6 0.72 -2.93 2.21; C7 -0.80 -2.55 3.67; H8 -1.07 -3.61 3.80; H9 -0.95 -2.03 4.63; H10 -1.53 -2.11 2.95; C11 1.63 -3.06 4.14; H12 1.39 -4.13 4.27; H13 2.66 -2.98 3.76; H14 1.60 -2.58 5.13; I15 3.69 2.11 2.81; I16 -1.66 1.73 2.84; Ta(s) -0.20 -0.03 -1.20; Al(s) 1.19 -2.23 -0.06; Al(s) -1.63 2.15 0.09; Al(s) -1.61 -2.21 -0.02; Al(s) 1.18 2.17 -0.05; Al(s) 3.87 2.11 0.19"}}, "notes": ["No barrier was sought between the gas and its adsorbed state."], "run_times": ["a search for a fragment's poses with the learned potential PET-MAD (100 atoms): 778 s on 16 vCPUs (Intel Xeon).", "a search for a step's saddles with the learned potential PET-MAD (100 atoms): 850 s on 16 vCPUs (AMD EPYC).", "rev-vdW-DF2 search for a saddle and its ends in our DFT code, with the learned potential PET-MAD choosing the steps, 2 runs (100 atoms): 1,499 to 3,406 s each on 16 vCPUs (AMD EPYC, Intel Xeon).", "rev-vdW-DF2 relaxation of a slab in our DFT code (84 atoms): 35 s on 16 vCPUs (AMD EPYC).", "rev-vdW-DF2 single point on a slab in our DFT code, with a search for lower electronic states, 3 runs (84 to 100 atoms): 17 to 367 s each on 16 vCPUs (AMD EPYC).", "r²SCAN+rVV10 single point on a slab in our DFT code, with a search for lower electronic states, 2 runs (84 to 100 atoms): 101 to 223 s each on 16 vCPUs (AMD EPYC).", "optB88-vdW single point on a slab in our DFT code, with a search for lower electronic states, 2 runs (84 to 100 atoms): 38 to 213 s each on 16 vCPUs (AMD EPYC, Intel Xeon).", "RPBE single point on a slab in our DFT code, with a search for lower electronic states, 2 runs (84 to 100 atoms): 43 to 46 s each on 16 vCPUs (AMD EPYC).", "searches for saddles and their ends with a learned potential, and not DFT (100 atoms): 28 s on one shared H100.", "rev-vdW-DF2 force constants of an adsorbate by finite differences in our DFT code, 3 runs (100 atoms): 582 to 1,445 s each on 16 vCPUs (AMD EPYC, Intel Xeon)."]}